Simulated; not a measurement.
{"formula": "CaZrGe2O7", "space_group": "C2", "property": "second-order optical susceptibility", "method": {"name": "r²SCAN perturbation theory to third order, for the electrons at low frequency with the ions held", "program": "The DFT code, with our own scripts for the figures over directions", "known_error": "In our tests on 17 crystals with gaps over 1.5 eV in r²SCAN, a main entry was typically 15% from the one measured with infrared light and at worst 3 times it, in NaNO₂, and small entries were far rougher."}, "notes": ["The response has local fields but no excitons, and keeps r²SCAN's own gap, which is about 4.9 eV on its k-mesh, though a mesh can miss the band edges.", "d is half of χ⁽²⁾, in Voigt's notation with x along a, y along b and z normal to both. Symmetry, and Kleinman's at low frequency, gives the entries that aren't listed, and all change sign in the inverted crystal.", "A powder's d is Kurtz and Perry's root mean square over orientations, which ignores phase matching. The largest d is a size, without its sign.", "Miller's ratio is the powder's d over the cube of the mean linear susceptibility.", "The remaining notes are on the crystal's structure and ground state.", "The gap in r²SCAN is typically 20 to 30% too narrow, by our tests."], "values": {"powder_d_pm_per_V": 1.09, "largest_d_with_pump_and_harmonic_polarised_alike_pm_per_V": 1.53, "light_polarised_for_that_d": "at θ = 41° from z and φ = 123° from x", "d_pm_per_V": {"d14": -0.97, "d23": 0.95, "d16": -0.64, "d22": -0.55}, "refractive_indices_for_light_polarised": {"at θ = 28° from z and φ = 180° from x": 1.833, "along b": 1.849, "at θ = 62° from z and φ = 0° from x": 1.866}, "miller_ratio_pm_per_V": 0.077}, "structure": {"cell": {"a": 7.001, "b": 8.818, "c": 4.885, "beta": 101.56}, "sites": [["Ca", "2a", 0, 0, 0], ["Zr", "2a", 0, 0.6059, 0], ["Ge", "4c", 0.22, 0.283, 0.4196], ["O", "2b", 0, 0.2141, 0.5], ["O", "4c", 0.1106, 0.7922, 0.2686], ["O", "4c", 0.1903, 0.452, 0.2293], ["O", "4c", 0.2313, 0.6352, 0.7955]], "relaxed_in": "r²SCAN", "starting_structure": "a calculated one from the Open Quantum Materials Database"}, "ground_state": {"method": "r²SCAN", "program": "dft", "energy_above_hull_meV_per_atom": 5, "magnetic_order": "none"}, "run_times": {"this_property": ["r²SCAN DFPT Raman tensors and χ⁽²⁾ with their ground state (11 atoms, 36 k-points, 80-point k-mesh for the density and further k-points of its own for the field's response): 24 s on 16 vCPUs (AMD EPYC)."]}}